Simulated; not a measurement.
{"formula": "KCu2TcCl8", "space_group": "P-1", "property": "magnetic ground state among collinear orders", "method": {"name": "r²SCAN+U+rVV10 (U = 3 eV on Cu)", "program": "dft", "known_error": "It can choose the wrong order, or give one to a crystal that really has none, and on three antiferromagnets of divalent Cu in our tests, r²SCAN with a U made the strongest coupling 1.3 to 1.9 times the measured one. Its competing phases and elements may have used any of our builds. Put on one zero, their energies agreed within 0.13 meV per atom in nine of ten, but about one magnetic run in fifty ended in another state."}, "notes": ["The moments are spins alone, and a site's is that within a sphere whose radius is about 0.4 of its atom's shortest bond. That holds only a third to three quarters of a 4d or 5d ion's spin.", "A label such as Cl2 counts that element's sites, in the structure's order."], "caution": "Some of these results are doubtful; see the notes after them.", "structure": {"cell": {"a": 5.985, "b": 6.431, "c": 8.12, "alpha": 72.26, "beta": 81.04, "gamma": 83.64}, "sites": [["K", "1a", 0, 0, 0], ["Cu", "2i", 0.4898, 0.5144, 0.8114], ["Tc", "1g", 0, 0.5, 0.5], ["Cl", "2i", 0.0879, 0.513, 0.7739], ["Cl", "2i", 0.1628, 0.8314, 0.3614], ["Cl", "2i", 0.352, 0.3013, 0.4575], ["Cl", "2i", 0.5027, 0.7726, 0.9527]], "relaxed_in": "r²SCAN+U+rVV10 (U = 3 eV on Cu)", "starting_structure": "a calculated one from the Alexandria database"}, "values": {"magnetic_order": "antiferromagnetic", "kind_of_order_is_decided_in_this_method": true, "net_moment_μB_per_formula_unit": 0.0, "site_moments_μB": {"Cu": [0.31, -0.31], "Tc": [1.98, -1.98], "Cl2": [0.08, -0.08], "Cl4": [0.09, -0.09]}, "list_of_orders": [{"order": "the ground state's order (spins opposed in all of the Tc–Tc pairs at 5.98 Å, all at 6.43 Å and all at 8.12 Å)", "energy_meV_per_magnetic_atom": -32}, {"order": "spins opposed in none of the Tc–Tc pairs at 5.98 Å, all at 6.43 Å and none at 8.12 Å", "energy_meV_per_magnetic_atom": -29}, {"order": "spins opposed in all of the Tc–Tc pairs at 5.98 Å, none at 6.43 Å and all at 8.12 Å", "energy_meV_per_magnetic_atom": -22}, {"order": "parallel spins on Tc with Cu opposed", "energy_meV_per_magnetic_atom": -19.1}, {"order": "parallel spins", "energy_meV_per_magnetic_atom": 0}]}, "ground_state": {"method": "r²SCAN+U+rVV10", "program": "dft", "energy_above_hull_meV_per_atom": 49}, "notes_on_the_results": {"notes": ["By their coarse meshes of k-points, the list's energies can be several meV off.", "Spins are opposed in all of the Tc–Tc pairs at 5.98 Å and in all at 6.43 Å. The spins form alternating (111) layers, 4.4 Å apart.", "This is the lowest state found from 23 collinear starts. The list's distances and energies, per Tc, are from rougher runs with fewer k-points, on the structure relaxed from parallel spins. With the full k-points, and relaxed only where that promised a gain, this state lies 12.8 meV per Tc below the state whose large Tc spins are parallel. Relaxing this order promised next to no gain, so its structure is the one to which the parallel start relaxed. The list leaves out further states, from −21 up.", "The electrons with a U may settle in several states, and this is the lowest that a search found in this cell.", "The crystal has moments on Tc, which has no U, and in our tests on such compounds the gap in r²SCAN+U+rVV10 was typically a third of HSE06's."]}}